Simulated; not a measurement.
{"formula": "Li4VBr6F", "space_group": "Cm", "property": "orbital make-up of the electronic states", "method": {"name": "r²SCAN+U+rVV10 (U = 1 eV on V), with Löwdin's projections of the states", "program": "our DFT code", "known_error": "In our tests on eleven compounds of Cr to Ni, VASP's U, which acts on other orbitals than our DFT code's, gave the d states 1 to 9 points more of the valence edge, in one made the lowest empty state another band's, and moved the d states' centre up by up to 0.4 eV and the anion's p down by up to 0.6 in the five where those were compared, while another choice of orbitals often changes a share by 10 to 60% of itself."}, "notes": ["Our DFT code projects the states on free atoms' orbitals, made orthogonal by Löwdin's method, and our own script averages over energy, so counts and shares are approximate.", "A shell's centre is the mean energy of the middle 80% of its filled states, over all its element's atoms, and its marks are the means around their 10% and 90% points. Its count includes its share of the bonds, so a formally empty shell has one too.", "What a shell has below the lowest energy that is counted, as in the 2s bands of N, O and F, is left out, so its count can be short.", "Energies are from the valence-band top, and states are counted down to −12 eV. A shell may have gaps between its marks, so its centre is a mean and needn't be a level. Weight in a distant band can pull a mark far out, and the centre too.", "The U lowers the filled states of the shell that it acts on and raises the empty ones, so these figures depend on its size.", "The shares of the highest filled and the lowest empty state are means over any states that are degenerate with them. Those within 0.3 eV can differ, since a flatter band nearby can outweigh that state.", "The rest of the states lies in shells that aren't named, such as most elements' outer s, or in no orbital, as between the atoms. Most metals' empty p shells aren't projected on, so their neighbours' counts and shares take in part of that weight.", "These states are calculated without spin–orbit coupling, which would split Br 4p.", "The remaining notes are on the crystal's structure and ground state.", "In our tests on five chlorides and bromides, the gap in r²SCAN with a U was up to 1.5 eV too narrow. We have tested no fluoride, whose gap may be several eV too narrow.", "r²SCAN+U+rVV10 can choose the wrong magnetic order, or give one to a crystal that really has none.", "With a U, an order of the d orbitals can distort a crystal far more than it really does."], "caution": "The crystal's structure or ground state is in some doubt; see the notes after the results.", "structure": {"cell": {"a": 12.415, "b": 7.452, "c": 7.339, "beta": 124.62}, "sites": [["Li", "2a", 0, 0, 0], ["Li", "2a", 0.1868, 0, 0.8992], ["Li", "4b", 0.281, 0.1937, 0.3319], ["V", "2a", 0.4509, 0, 0.918], ["Br", "2a", 0.2126, 0, 0.5817], ["Br", "2a", 0.6823, 0, 0.2596], ["Br", "4b", 0.3923, 0.2443, 0.0941], ["Br", "4b", 0.4971, 0.2425, 0.7229], ["F", "2a", 0.1861, 0, 0.1489]], "relaxed_in": "r²SCAN+U+rVV10 (U = 1 eV on V)", "starting_structure": "a calculated one, made by putting other elements into a structure from the Materials Project or the Crystallography Open Database and relaxing it with the learned potential PET-OMat"}, "values": {"filled_shells": {"V 3d": {"electrons_per_atom": 3.3, "centre_eV": -1.5, "lower_mark_eV": -3.0, "upper_mark_eV": -0.1}, "Br 4p": {"electrons_per_atom": 5.5, "centre_eV": -1.73, "lower_mark_eV": -3.1, "upper_mark_eV": -0.5}, "F 2p": {"electrons_per_atom": 5.9, "centre_eV": -4.37, "lower_mark_eV": -4.6, "upper_mark_eV": -3.4}}, "shares_within_0.3_eV_of_the_valence_band_top_percent": {"V 3d": 56, "Br 4p": 42, "the rest": 1}, "shares_within_0.3_eV_of_the_conduction_band_bottom_percent": {"V 3d": 86, "Br 4p": 13, "the rest": 1}, "shares_of_the_highest_filled_state_percent": {"V 3d": 55, "Br 4p": 44, "the rest": 1}, "shares_of_the_lowest_empty_state_percent": {"V 3d": 87, "Br 4p": 11, "the rest": 2}}, "ground_state": {"method": "r²SCAN+U+rVV10", "program": "our DFT code", "energy_above_hull_meV_per_atom": 61, "magnetic_order": "antiferromagnetic", "kind_of_order_is_decided_in_this_method": false}, "notes_on_the_results": {"notes": ["The remaining notes are on the crystal's structure and ground state.", "The crystal's relaxation began in space group F-43m with 12 atoms in the primitive cell, and didn't keep that symmetry.", "The magnetic order is undecided, since the lowest states are too close to rank with confidence. The spins lie 7.2 Å or more apart and hardly couple, so they would be paramagnetic at all but the lowest temperatures.", "The gap depends on the order: in r²SCAN+U+rVV10 and on the same k-points, another state, with a net moment of 2.0 μB per formula unit, has a gap that is 0.15 eV narrower.", "The electrons with a U may settle in several states, and this is the lowest that a search found in this cell."]}, "run_times": {"this_property": ["Our DFT code, r²SCAN+U+rVV10 single point with density of states (24 atoms, 48 k-points, 384-point k-mesh for the density of states, spin-polarised): 9.4 min on 16 vCPUs (Intel Xeon)."]}}